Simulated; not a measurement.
{"formula": "Nb4Co4Si7", "space_group": "I4/mmm", "property": "Raman spectrum", "method": {"name": "harmonic modes at Γ, from force constants by perturbation theory in r²SCAN", "program": "The DFT code, with our own scripts for the modes and their symmetries", "known_error": "In our tests on 8 metals, half of 23 measured Raman lines were met within 2.1%, but three were 13 to 15% off."}, "notes": ["Only a few kinds of bond are examined in naming a mode's motion, so it may also stretch others.", "The lines' areas aren't calculated.", "The k-points can move a metal's low modes far: in our tests a denser mesh raised one by half in one metal, and made a large imaginary one real in another."], "caution": "Some of these results are doubtful; see the notes after them.", "values": {"lines_allowed_by_symmetry": 29, "strongest_line_cm-1": null, "strongest_line_percent_of_area": null, "strongest_line_efficiency_1e-9_per_cm_per_sr": null, "total_efficiency_1e-9_per_cm_per_sr": null, "lines": [{"frequency_cm-1": 133, "symmetry": "B1g", "kinetic_energy_and_motion": "Nb 58%, Si 26%, Co 16%"}, {"frequency_cm-1": 137, "symmetry": "Eg", "kinetic_energy_and_motion": "Nb 69%, Co 17%"}, {"frequency_cm-1": 156, "symmetry": "Eg", "kinetic_energy_and_motion": "Co 55%, Si 28%, Nb 17%"}, {"frequency_cm-1": 169, "symmetry": "B2g", "kinetic_energy_and_motion": "Nb 65%, Si 20%, Co 15%"}, {"frequency_cm-1": 178, "symmetry": "Eg", "kinetic_energy_and_motion": "Co 74%, Si 16%"}, {"frequency_cm-1": 182, "symmetry": "Eg", "kinetic_energy_and_motion": "Co 58%, Nb 35%"}, {"frequency_cm-1": 194, "symmetry": "B1g", "kinetic_energy_and_motion": "Nb 94%"}, {"frequency_cm-1": 196, "symmetry": "Eg", "kinetic_energy_and_motion": "Nb 53%, Co 35%"}, {"frequency_cm-1": 197, "symmetry": "A1g", "kinetic_energy_and_motion": "Nb 98%"}, {"frequency_cm-1": 203, "symmetry": "B2g", "kinetic_energy_and_motion": "Nb 97%"}, {"frequency_cm-1": 206, "symmetry": "A1g", "kinetic_energy_and_motion": "Nb 97%"}, {"frequency_cm-1": 231, "symmetry": "B1g", "kinetic_energy_and_motion": "Co 74%, Nb 23%"}, {"frequency_cm-1": 232, "symmetry": "B2g", "kinetic_energy_and_motion": "Co 62%, Nb 25%"}, {"frequency_cm-1": 243, "symmetry": "Eg", "kinetic_energy_and_motion": "Si 71%, Co 27%; stretches Co–Si"}, {"frequency_cm-1": 254, "symmetry": "A1g", "kinetic_energy_and_motion": "Co 68%, Si 31%"}, {"frequency_cm-1": 293, "symmetry": "A1g", "kinetic_energy_and_motion": "Si 96%; stretches Si–Si"}, {"frequency_cm-1": 311, "symmetry": "B1g", "kinetic_energy_and_motion": "Si 59%, Nb 22%, Co 19%"}, {"frequency_cm-1": 326, "symmetry": "Eg", "kinetic_energy_and_motion": "Si 87%; stretches Co–Si and Si–Si"}, {"frequency_cm-1": 348, "symmetry": "B1g", "kinetic_energy_and_motion": "Co 65%, Si 33%"}, {"frequency_cm-1": 352, "symmetry": "Eg", "kinetic_energy_and_motion": "Si 84%"}, {"frequency_cm-1": 358, "symmetry": "A1g", "kinetic_energy_and_motion": "Si 75%, Co 24%"}, {"frequency_cm-1": 360, "symmetry": "B2g", "kinetic_energy_and_motion": "Si 96%; stretches Co–Si"}, {"frequency_cm-1": 365, "symmetry": "Eg", "kinetic_energy_and_motion": "Si 81%; stretches Co–Si"}, {"frequency_cm-1": 374, "symmetry": "B2g", "kinetic_energy_and_motion": "Si 80%"}, {"frequency_cm-1": 432, "symmetry": "B2g", "kinetic_energy_and_motion": "Si 89%; stretches Co–Si"}, {"frequency_cm-1": 442, "symmetry": "B1g", "kinetic_energy_and_motion": "Si 94%; stretches Si–Si and Co–Si"}, {"frequency_cm-1": 460, "symmetry": "A1g", "kinetic_energy_and_motion": "Si 97%; stretches Si–Si"}, {"frequency_cm-1": 462, "symmetry": "B1g", "kinetic_energy_and_motion": "Si 79%, Co 20%; stretches Co–Si"}, {"frequency_cm-1": 469, "symmetry": "A1g", "kinetic_energy_and_motion": "Si 98%; stretches Si–Si"}], "optical_modes_by_where_symmetry_allows_them": {"Raman": "7A1g + 7B1g + 6B2g + 9Eg", "infrared": "7A2u + 13Eu", "neither Raman nor infrared": "A1u + 7A2g + 4B1u + 4B2u"}}, "structure": {"cell": {"a": 12.49, "c": 4.948}, "sites": [["Nb", "8h", 0.3659, 0.3659, 0], ["Nb", "8i", 0.1916, 0, 0], ["Co", "16k", 0.1487, 0.6487, 0.25], ["Si", "4e", 0, 0, 0.2508], ["Si", "8h", 0.2092, 0.2092, 0], ["Si", "8i", 0.4054, 0, 0], ["Si", "8j", 0.2007, 0.5, 0]], "relaxed_in": "r²SCAN", "starting_structure": "a calculated one from the Materials Project"}, "ground_state": {"method": "r²SCAN", "program": "dft", "energy_above_hull_meV_per_atom": 0, "magnetic_order": "none"}, "notes_on_the_results": {"notes": ["In r²SCAN the crystal has no gap, so any laser would be in resonance.", "A separate calculation of its harmonic spectrum, by frozen waves, found no imaginary mode at its own wavevectors."]}, "run_times": {"this_property": ["r²SCAN DFPT Γ-point phonons with their ground state (30 atoms, 320 k-points): 4.8 h on 16 vCPUs (Intel Xeon)."]}}